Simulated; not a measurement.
{"formula": "LiTlDyCl5", "space_group": "C2/c", "property": "relaxed structure and formation energy", "method": {"name": "r²SCAN+rVV10", "program": "our DFT code"}, "notes": ["A learned potential took the relaxation's first steps, and DFT finished it. No distortion of lower symmetry was looked for, except any that an order of spins or orbitals brings, so the crystal may be unstable against one.", "The values with spin–orbit coupling rest on a further run, with no atom moved. All the others leave it out. In our tests on six compounds, our DFT code and VASP differed by 0.01 eV per atom on average in the coupling's effect on the formation energy.", "The hull is built from a list of measured and predicted phases of these elements, in the same method. Most of those were relaxed by a learned potential and then loosely by DFT, which in a few left the potential's cell as it was.", "A label such as Cl1 counts that element's sites, in the structure's order.", "Our list of phases has no other structure of this formula, so none was compared.", "Dy is calculated as trivalent, with its 4f electrons held in the core, so their moment and levels are left out. Its PAW file is pslibrary's, regenerated with an added f projector that was set by agreement with VASP.", "Holding 4f in the core leaves false steps in formation energy from one lanthanide to the next. The energy above the hull mostly cancels these steps. A frozen 4f shell overstates the lanthanides' contraction. In our r²SCAN tests against measured cells, insulators' volumes were typically 2% too large with Pr or Nd and 1 to 2% too small with Dy to Tm, against 0.5% too large with Y, La or Lu.", "The gap in r²SCAN+rVV10 is usually too narrow, but the 4f levels that are left out, above all Pr's and Tb's, can really lie inside a wide gap, and make the real one narrower still.", "With spin–orbit coupling a gap in r²SCAN+rVV10 is usually too narrow, so it needn't be nearer the real one than the gap without.", "Its values with spin–orbit coupling are our DFT code's without it, plus the changes that VASP finds in r²SCAN, since our DFT code can't add it with our PAW files that hold 4f electrons in the core."], "structure": {"cell": {"a": 8.467, "b": 11.79, "c": 9.647, "beta": 110.54}, "sites": [["Li", "4e", 0, 0.3143, 0.25], ["Tl", "4e", 0, 0.6415, 0.25], ["Dy", "4a", 0, 0, 0], ["Cl", "4e", 0, 0.9123, 0.25], ["Cl", "8f", 0.115, 0.1989, 0.1124], ["Cl", "8f", 0.188, 0.4298, 0.4429]], "relaxed_in": "r²SCAN+rVV10", "before_relaxation": {"source": "a calculated one from the Alexandria database", "space_group": "C2/c", "cell": {"a": 8.904, "b": 12.078, "c": 10.014, "beta": 113.59}, "sites": [["Li", "4e", 0, 0.3093, 0.25], ["Tl", "4e", 0, 0.6498, 0.25], ["Dy", "4a", 0, 0, 0], ["Cl", "4e", 0, 0.9233, 0.25], ["Cl", "8f", 0.1065, 0.1981, 0.1099], ["Cl", "8f", 0.1933, 0.4349, 0.4231]]}}, "values": {"formation_energy_eV_per_atom": -2.172, "energy_above_hull_meV_per_atom": 47, "band_gap_eV": 4.59, "gap_is_direct": false, "least_direct_gap_eV": 4.65, "density_g_per_cm3": 4.06, "volume_Å3_per_atom": 28.18, "magnetic_order_without_4f_moments": "none", "formation_energy_with_spin_orbit_eV_per_atom": -2.151, "band_gap_with_spin_orbit_eV": 4.4, "least_direct_gap_with_spin_orbit_eV": 4.43, "dimensions_of_bonding": 3, "is_polar": false, "nearest_neighbours_Å": {"Li–Cl": 2.34, "Dy–Cl": 2.62, "Tl–Cl": 3.13}, "neighbours": {"Li": "4 Cl (2 at 2.34 and 2 at 2.40 Å) [LiCl₄ tetrahedron, angles 101 to 118°]", "Tl": "5 Cl (2 at 3.13 and 3 at 3.19 Å) [2 more Cl at 3.78 Å]", "Dy": "6 Cl (4 at 2.62 and 2 at 2.64 Å) [DyCl₆ octahedron, angles 85 to 95°]", "Cl1": "2 Dy at 2.62 Å (134° apart) and 1 Tl at 3.19 Å", "Cl2": "1 Li at 2.34 Å, 1 Dy at 2.62 Å and 1 Tl at 3.13 Å", "Cl3": "1 Li at 2.40 Å, 1 Dy at 2.64 Å and 1 Tl at 3.19 Å"}, "shortest_distances_of_other_pairs_Å": {"Li–Tl": 3.86}, "lowest_mixture_of_other_formulas": [{"formula": "Tl2DyCl5", "space_group": "Pnma", "share_of_atoms": 0.5, "formation_energy_eV_per_atom": -2.017, "structure_is_from": "Alexandria"}, {"formula": "DyCl3", "space_group": "Cmcm", "share_of_atoms": 0.25, "formation_energy_eV_per_atom": -2.717, "structure_is_from": "the Materials Project"}, {"formula": "LiCl", "space_group": "Fm-3m", "share_of_atoms": 0.25, "formation_energy_eV_per_atom": -2.126, "structure_is_from": "the Materials Project"}], "energy_above_that_mixture_meV_per_atom": 47}, "notes_on_the_results": {"notes": ["Through its 4 Cl, Li shares an edge with 1 Tl, and corners with 2 Tl and 4 Dy. Through its 5 Cl, Tl shares edges with 1 Li and 2 Dy, and corners with 2 Li and 2 Dy. Through its 6 Cl, Dy shares edges with 2 Tl, and corners with 4 Li, 2 Tl and 2 Dy (Dy–Cl–Dy 134°).", "The formation energy is relative to bcc Li, hcp Tl, hcp Dy (taken without spin, though weak 5d moments would lower that metal by about 20 meV per atom in r²SCAN with 4f frozen) and Cl₂ molecules.", "No moments survive from a start with parallel spins.", "The band gap is indirect, from Γ to a point near k = (0.27, 0, −0.16). At their nearest, the two edges' k-points lie 0.20 Å⁻¹ apart. The least direct gap lies at a point near k = (0.2, 0, −0.2). Here k is in the reciprocal axes of the conventional cell.", "In VASP's r²SCAN, the gap with spin–orbit coupling is 4.48 eV, against 4.67 eV without it. Its band edges weren't searched for again with spin–orbit coupling, so its gap with that may be too wide."], "on_the_method": {"known_error": "On compounds with a large volume per atom in our tests, it missed measured formation enthalpies by 0.06 eV per atom and volumes by 1.7% on average. Its competing phases and elements may have used any of our builds. Put on one zero, their energies agreed within 0.13 meV per atom in nine of ten, but about one magnetic run in fifty ended in another state."}}, "run_times": {"relaxation_and_ground_state": ["The learned potential PET-OMat, first guess at the structure, which DFT may not use (16 atoms): 13 s on 4 vCPUs (AMD EPYC).", "Our DFT code, r²SCAN+rVV10 single point (16 atoms, 3×3×3 k-mesh, spin-polarised): 4 s on 16 vCPUs (AMD EPYC).", "Our DFT code, r²SCAN+rVV10 relaxation, 2 runs (16 atoms): 17 s (100 k-points, 2 steps) and 18 s (3×3×3 k-mesh, 7 steps) on 16 vCPUs (Intel Xeon).", "Our DFT code, r²SCAN+rVV10 single point with band energies, 2 runs (16 atoms, 24 k-points): 6 s (bands at 56 k-points) and 8 s (bands at 16 k-points) on 16 vCPUs."]}}